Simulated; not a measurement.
{"formula": "RbBiMnTe3", "space_group": "P2_1/m", "property": "electric field gradients and quadrupole couplings", "method": {"name": "r²SCAN+rVV10", "program": "dft", "known_error": "In our tests on 74 crystals, none a known magnet or with a U, 83 quadrupole couplings lay typically 10% from the measured ones, but small ones can be far off, and in four salts with nearly degenerate d orbitals Fe's Mössbauer splittings were mostly 1.6 to 3 times too large."}, "notes": ["The gradients are for atoms at rest. Vzz is the tensor's principal value of largest size. A coupling is the size of eQVzz/h, for the isotope's tabulated quadrupole moment Q (Stone, IAEA, INDC(NDS)-0833, 2021, and for Bi arXiv:2503.19488). A site's number counts its element's sites in the structure's order. The gradients are calculated with harder PAW data than usual, which can change the gradients at elements other than Bi by about a tenth.", "Spin–orbit coupling is left out, which can move the gradients at and beside Bi and Te. In our tests it moved some heavy elements' by next to nothing, and Bi's in Bi₂Se₃ by over half.", "The gradients are those of the magnetic state, whose order, uneven filling of the orbitals or slight distortion can give a site a gradient or an asymmetry that the structure's symmetry forbids. Where it makes a site's atoms differ, the largest is given. An NQR line leaves out the hyperfine field of that order, which would split it.", "The remaining notes are on the crystal's structure and ground state.", "Without spin–orbit coupling, the gap in r²SCAN+rVV10 of a compound of Pb, Bi or Po can be far wider than the real one, as it is in PbTe and Bi₂Te₃.", "With spin–orbit coupling a gap in r²SCAN+rVV10 is usually too narrow, so it needn't be nearer the real one than the gap without.", "r²SCAN+rVV10 can choose the wrong magnetic order, or give one to a crystal that really has none."], "caution": "The crystal's structure or ground state is in some doubt; see the notes after the results.", "structure": {"cell": {"a": 9.983, "b": 4.484, "c": 10.403, "beta": 107.25}, "sites": [["Rb", "2e", 0.2006, 0.25, 0.2405], ["Bi", "2e", 0.6687, 0.25, 0.1286], ["Mn", "2e", 0.0776, 0.25, 0.601], ["Te", "2e", 0.1118, 0.25, 0.8703], ["Te", "2e", 0.539, 0.25, 0.8313], ["Te", "2e", 0.7981, 0.25, 0.4693]], "relaxed_in": "r²SCAN+rVV10", "starting_structure": "a calculated one from the Alexandria database"}, "values": {"sites": {"Rb": {"Vzz_1e21_V_per_m2": -1.17, "asymmetry": 0.33, "isotope": "87Rb", "quadrupole_coupling_size_MHz": 3.78, "highest_NQR_line_MHz": 1.92}, "Bi": {"Vzz_1e21_V_per_m2": -6.54, "asymmetry": 0.21, "Vzz_axis": "towards a neighbouring Te", "isotope": "209Bi", "quadrupole_coupling_size_MHz": 66.7, "highest_NQR_line_MHz": 11.1}, "Mn": {"Vzz_1e21_V_per_m2": -1.18, "asymmetry": 0.02, "isotope": "55Mn", "quadrupole_coupling_size_MHz": 9.42, "highest_NQR_line_MHz": 2.82}, "Te1": {"Vzz_1e21_V_per_m2": -14.5, "asymmetry": 0.36}, "Te2": {"Vzz_1e21_V_per_m2": 17.8, "asymmetry": 0.11}, "Te3": {"Vzz_1e21_V_per_m2": -6.4, "asymmetry": 0.32}}}, "ground_state": {"method": "r²SCAN+rVV10", "program": "dft", "energy_above_hull_meV_per_atom": 10, "magnetic_order": "antiferromagnetic"}, "notes_on_the_results": {"notes": ["By Löwdin's projections, Bi's p orbital along the axis of Vzz holds 0.85 electrons, and the two across it 0.84 each on average. These counts move charge from anions to cations, so they compare only between sites with like neighbours, and to about 0.03 electron. In our tests an imbalance of under 0.2 electron followed the gradient poorly.", "The remaining notes are on the crystal's structure and ground state.", "The ground state's band edges weren't searched for again with spin–orbit coupling, so its gap with that may be too wide."]}, "run_times": {"this_property": ["r²SCAN+rVV10 single point with electric field gradients (24 atoms, 56 k-points, spin-polarised, 800 eV cutoff): 6.6 min on 16 vCPUs (Intel Xeon).", "r²SCAN+rVV10 single point (24 atoms, 56 k-points, spin-polarised): 85 s on 16 vCPUs (Intel Xeon).", "Together these used 2.1 vCPU-hours."]}}